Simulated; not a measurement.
{"formula": "Ir2(SO4)3", "space_group": "R-3", "property": "electric field gradients and quadrupole couplings", "method": {"name": "r²SCAN", "program": "dft", "known_error": "These runs use's own PAW data, which differ from the ground state's."}, "notes": ["The gradients are for atoms at rest. Vzz is the tensor's principal value of largest size. A coupling is the size of eQVzz/h, for the isotope's tabulated quadrupole moment Q (Stone, IAEA, INDC(NDS)-0833, 2021). A site's number counts its element's sites in the structure's order.", "Spin–orbit coupling is left out, which can move the gradients at and beside Ir. In our tests it moved some heavy elements' by next to nothing, and Bi's in Bi₂Se₃ by over half.", "The remaining notes are on the crystal's structure and ground state.", "In our tests on compounds of Rh, Ir, Pd, Pt or Au with oxygen or a halogen, the gap in r²SCAN was typically 30 to 50% narrower than HSE06's, which may itself be too wide.", "With spin–orbit coupling a gap in r²SCAN is usually too narrow, so it needn't be nearer the real one than the gap without."], "values": {"sites": {"Ir1": {"Vzz_1e21_V_per_m2": 3.67, "asymmetry": 0.0, "Vzz_axis": "along c", "isotope": "191Ir", "quadrupole_coupling_size_MHz": 72.4, "highest_NQR_line_MHz": 36.2}, "Ir2": {"Vzz_1e21_V_per_m2": -2.56, "asymmetry": 0.0, "Vzz_axis": "along c", "isotope": "191Ir", "quadrupole_coupling_size_MHz": 50.4, "highest_NQR_line_MHz": 25.2}, "S": {"Vzz_1e21_V_per_m2": 1.6, "asymmetry": 0.19, "isotope": "33S", "quadrupole_coupling_size_MHz": 2.69, "highest_NQR_line_MHz": 1.35}, "O1": {"Vzz_1e21_V_per_m2": 15.8, "asymmetry": 0.26, "isotope": "17O", "quadrupole_coupling_size_MHz": 9.78, "highest_NQR_line_MHz": 2.9}, "O2": {"Vzz_1e21_V_per_m2": 15.0, "asymmetry": 0.55, "isotope": "17O", "quadrupole_coupling_size_MHz": 9.29, "highest_NQR_line_MHz": 2.65}, "O3": {"Vzz_1e21_V_per_m2": 15.3, "asymmetry": 0.36, "isotope": "17O", "quadrupole_coupling_size_MHz": 9.5, "highest_NQR_line_MHz": 2.78}, "O4": {"Vzz_1e21_V_per_m2": 15.0, "asymmetry": 0.47, "isotope": "17O", "quadrupole_coupling_size_MHz": 9.26, "highest_NQR_line_MHz": 2.67}}}, "structure": {"cell": {"a": 8.169, "c": 22.211}, "sites": [["Ir", "6c", 0, 0, 0.1433], ["Ir", "6c", 0, 0, 0.3466], ["S", "18f", 0.0029, 0.2944, 0.7493], ["O", "18f", 0.0011, 0.2145, 0.8086], ["O", "18f", 0.0539, 0.2174, 0.0869], ["O", "18f", 0.097, 0.5281, 0.0671], ["O", "18f", 0.0939, 0.525, 0.3693]], "relaxed_in": "r²SCAN", "starting_structure": "a guess, made by putting other elements into another crystal's structure, and relaxing or resizing it with learned potentials"}, "ground_state": {"method": "r²SCAN", "program": "dft", "energy_above_hull_meV_per_atom": 0, "magnetic_order": "none"}, "notes_on_the_results": {"notes": ["By Löwdin's projections in the DFT code, Ir1's d orbitals hold 7.22 electrons, and dxy + dx²−y² − (dxz + dyz)/2 − dz² is +0.05, with z along the axis of Vzz; Ir2's d orbitals hold 7.25 electrons, and dxy + dx²−y² − (dxz + dyz)/2 − dz² is −0.06, with z along the axis of Vzz. These counts move charge from anions to cations, so they compare only between sites with like neighbours, and to about 0.03 electron. A positive imbalance makes Vzz more positive, but uneven p orbitals, which aren't counted, often outweigh it.", "The gradient at Ir1 and Ir2 is less sure than the known error says."]}, "run_times": {"this_property": ["r²SCAN single point with electric field gradients (34 atoms, 98 k-points): 50 s on 4 vCPUs (Intel Xeon).", "r²SCAN single point (34 atoms, 98 k-points): 13 s on 16 vCPUs (AMD EPYC).", "Together these used 6.8 vCPU-minutes."]}}